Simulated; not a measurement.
{"formula": "TiAu", "space_group": "P4/nmm", "property": "shifts of the vibrations at Γ with pressure", "method": {"name": "harmonic modes at Γ, from force constants by perturbation theory in r²SCAN, in cells with 2% less and more volume, with the shape and atoms relaxed", "program": "The DFT code, with our own scripts for the modes and their slopes", "known_error": "In our only test on a metal, Sb, the slope was nearly twice the measured one, while in 14 insulators without moments, half of 62 measured slopes, all under 10 cm⁻¹ per GPa, were met within 0.4."}, "notes": ["A Grüneisen parameter is −d ln ν/d ln V, and a slope is that times the frequency over the bulk modulus, both at zero pressure and 0 K.", "In our tests, two codes' Grüneisen parameters differed by up to 0.15 for lines above 170 cm⁻¹, and mostly by up to 0.4 for those from 90 to 150, and none under 90 was compared. For a line near 90 cm⁻¹ that pressure softens fast, they were −5.9 and −4.4.", "In our tests on 20 non-magnetic metals in r²SCAN, 1.5 times the k-points along each axis changed the highest line's Grüneisen parameter by 3% or less in 18, and by 10 and 14% in the other two.", "The k-points can move a metal's low modes far: in our tests a denser mesh raised one by half in one metal, and made a large imaginary one real in another.", "The values leave out spin–orbit coupling.", "The remaining notes are on the crystal's structure and ground state.", "A real form can lie above another if it is made at high pressure or temperature. DFT can also misrank two forms, as r²SCAN puts rutile above anatase, and hcp Co above bcc."], "caution": "Some of these results are doubtful; see the notes after them.", "values": {"highest_mode_slope_cm-1_per_GPa": 3.0, "highest_mode_gruneisen_parameter": 1.65, "least_gruneisen_parameter_of_modes_from_50_cm-1": 1.65, "modes": [{"frequency_cm-1": 100, "symmetry": "Eg", "allowed_in": "Raman", "gruneisen_parameter": 2.5, "slope_cm-1_per_GPa": 1.6, "kinetic_energy_and_motion": "Au 97%"}, {"frequency_cm-1": 124, "symmetry": "A1g", "allowed_in": "Raman", "gruneisen_parameter": 2.3, "slope_cm-1_per_GPa": 1.9, "kinetic_energy_and_motion": "Au 99%"}, {"frequency_cm-1": 180, "symmetry": "Eu", "allowed_in": "infrared", "gruneisen_parameter": 1.84, "slope_cm-1_per_GPa": 2.1, "kinetic_energy_and_motion": "Ti 80%, Au 20%"}, {"frequency_cm-1": 199, "symmetry": "A2u", "allowed_in": "infrared", "gruneisen_parameter": 1.78, "slope_cm-1_per_GPa": 2.3, "kinetic_energy_and_motion": "Ti 80%, Au 20%"}, {"frequency_cm-1": 258, "symmetry": "Eg", "allowed_in": "Raman", "gruneisen_parameter": 1.83, "slope_cm-1_per_GPa": 3.0, "kinetic_energy_and_motion": "Ti 97%"}, {"frequency_cm-1": 288, "symmetry": "A1g", "allowed_in": "Raman", "gruneisen_parameter": 1.65, "slope_cm-1_per_GPa": 3.0, "kinetic_energy_and_motion": "Ti 99%"}], "bulk_modulus_GPa": 155, "percent_change_of_axes_for_1_percent_of_volume": {"a": 0.34, "c": 0.33}}, "structure": {"origin_choice": 2, "cell": {"a": 3.326, "c": 6.085}, "sites": [["Ti", "2c", 0.25, 0.25, 0.136], ["Au", "2c", 0.25, 0.25, 0.6395]], "relaxed_in": "r²SCAN", "starting_structure": "a calculated one from the Materials Project"}, "ground_state": {"method": "r²SCAN", "program": "dft", "energy_above_hull_meV_per_atom": 6, "magnetic_order": "none"}, "notes_on_the_results": {"notes": ["If it's really a metal, free electrons largely hide the infrared lines.", "A separate calculation of its harmonic spectrum, by frozen waves, found no imaginary mode at its own wavevectors.", "The remaining notes are on the crystal's structure and ground state.", "The crystal lies 6 meV per atom above another structure of this formula, one from the Materials Project in space group Pmma."]}, "run_times": {"this_property": ["r²SCAN relaxation in a fixed cell, 5 runs (4 atoms, 3,150 k-points): from 8 s (1 step) to 16 s (4 steps) on 16 vCPUs (Intel Xeon), summing to 62 s.", "r²SCAN DFPT Γ-point phonons with their ground state, 3 runs (4 atoms, 3,072 k-points): 2.5 to 6.6 min each on 16 vCPUs, summing to 12 min.", "Together these used 3.5 vCPU-hours."]}}